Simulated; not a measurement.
{"formula": "Ba10Al3Ge7", "space_group": "P6_3/mcm", "property": "plasma frequency and Fermi velocity", "method": {"name": "r²SCAN", "program": "The DFT code and BoltzTraP2 26.3.1", "known_error": "In our tests on 28 metals, its plasma frequencies missed the measured ones by 13% in the median and were mostly too high, most of all in the magnets Fe and FeSn, at 1.7 and 2.6 times the measured."}, "notes": ["BoltzTraP2 interpolated the bands from 675 irreducible k-points. The sums over the Fermi surface are at 300 K, without spin–orbit coupling. The plasma frequency is Drude's, unscreened. All electrons are taken to have one mean free path λ, which isn't calculated. Correlations that make electrons heavier are left out.", "These are the figures of the magnetic order that is given, and can change much with that order."], "caution": "The crystal's structure or ground state is in some doubt; see the notes after the results.", "structure": {"cell": {"a": 9.805, "c": 16.578}, "sites": [["Ba", "4c", "1/3", "2/3", 0.25], ["Ba", "4d", "1/3", "2/3", 0], ["Ba", "12k", 0.259, 0, 0.1005], ["Al", "6g", 0.7309, 0, 0.25], ["Ge", "2a", 0, 0, 0.25], ["Ge", "12k", 0.3924, 0, 0.6182]], "relaxed_in": "r²SCAN", "starting_structure": "a measured one from the Crystallography Open Database"}, "values": {"plasma_frequency_eV": 0.96, "rms_fermi_velocity_1e5_m_per_s": 2.15, "resistivity_times_mean_free_path_1e-16_ohm_m2": 122, "lowest_plasma_frequency_eV": 0.7, "highest_plasma_frequency_eV": 1.34, "resistivity_times_mean_free_path_along_best_axis_1e-16_ohm_m2": 68.0, "resistivity_times_mean_free_path_along_worst_axis_1e-16_ohm_m2": 203, "spin_polarisation_of_current_percent": 50}, "ground_state": {"method": "r²SCAN", "program": "dft", "energy_above_hull_meV_per_atom": 0, "magnetic_order": "ferromagnetic", "kind_of_order_is_decided_in_this_method": false}, "notes_on_the_results": {"notes": ["The plasma frequency is 0.70 eV in the ab plane and 1.34 along c, with a root mean square of 0.96.", "The resistivity times λ is 203 × 10⁻¹⁶ Ω m² in the ab plane and 68.0 along c, with a harmonic mean of 122.", "The mean plasma frequency is 0.83 eV for the majority spin and 0.48 eV for the minority spin, which add in squares. In these sums the two spins have 0.18 and 0.08 states per eV and atom, with root-mean-square velocities of 2.23 and 1.94 × 10⁵ m/s. With one relaxation time, the current's spin polarisation is 50%, in favour of the majority spin.", "The remaining notes are on the crystal's structure and ground state.", "The magnetic order is undecided, since a rougher run with opposed spins, which are slight within the atomic spheres, ended near or below parallel spins and wasn't followed up. DFT often gives a metal weak moments that the real one lacks, so this one's may not be real."]}, "run_times": {"this_property": ["r²SCAN single point with band energies, 12 runs (40 atoms, 75 k-points, spin-polarised): from 58 s (bands at 10 k-points) to 15 min (bands at 320 k-points) on 16 vCPUs (AMD EPYC), summing to 88 min.", "BoltzTraP2, band interpolation and Boltzmann transport, 6 runs (40 atoms): from 3 s (23 bands, 10 irreducible k-points) to 13 s (28 bands, 675 irreducible k-points) on 4 vCPUs (AMD EPYC), summing to 34 s.", "Together these used 23 vCPU-hours."]}}